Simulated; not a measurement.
{"formula": "Cu2HgSiTe2S2", "space_group": "C2", "property": "Seebeck coefficient against doping and temperature", "of": {"carriers": "electrons"}, "method": {"name": "Boltzmann equation at a constant relaxation time, on r²SCAN's bands with spin–orbit coupling", "program": "The DFT code and BoltzTraP2 26.3.1", "known_error": "In our tests on 18 doped crystals with gaps under 1 eV in r²SCAN, it missed 76 measured coefficients by 24 μV/K in the median, and nine in ten by under 100."}, "notes": ["The undoped values hang on the gap, and the coefficient above all on the assumption that electrons and holes have the same relaxation time. At 300 K they hold only for a perfect crystal, since a real one's defects can outnumber so few carriers.", "Each mass is that of one parabolic band with as many electrons and the same conductivity or Seebeck coefficient. Those are of the electrons alone, and count the undoped crystal's own among them.", "The values without an axis are for grains of all orientations side by side. In so low a symmetry the axes are the conductivity's principal ones, which are found anew at each doping and temperature.", "While one sign of carrier conducts, the coefficient depends on how the relaxation time changes with energy, and not on its length. The second set of values has scattering in proportion to the density of states, which in doped crystals missed measurements by more, nearly always falling short, and sometimes had the wrong sign.", "Doping only moves the Fermi level in the static crystal's bands, which is crude at 10²¹ per cm³. Phonon drag and polarons are left out, and whether the crystal can be so doped or so heated isn't calculated.", "The remaining notes are on the crystal's structure and ground state.", "r²SCAN puts Cu's and Ag's filled d levels too high, so such a compound's gap is typically 0.6 to 1.1 eV too narrow, and can close."], "caution": "Some of these results are doubtful; see the notes after them.", "structure": {"cell": {"a": 12.314, "b": 5.816, "c": 5.8, "beta": 116.01}, "sites": [["Cu", "4c", 0.2499, 0, 0.3033], ["Hg", "2a", 0, 0.5007, 0], ["Si", "2b", 0, 0.0482, 0.5], ["Te", "4c", 0.1412, 0.7927, 0.861], ["S", "4c", 0.1261, 0.2376, 0.4032]], "relaxed_in": "r²SCAN", "starting_structure": "a calculated one from the Open Quantum Materials Database"}, "values": {"net_doping_per_cm3": [1e+18, 1e+19, 1e+20, 1e+21], "seebeck_coefficient_microvolt_per_K": {"300 K": [-230, -107, -67, null], "600 K": [-329, -225, -125, null], "900 K": [-190, -272, -172, null]}, "seebeck_coefficient_with_scattering_by_density_of_states_microvolt_per_K": {"300 K": [-165, -20, -14, null], "600 K": [-247, -88, -14, null], "900 K": [-198, -145, -36, null]}, "seebeck_coefficient_by_axis_microvolt_per_K": {"best conducting": {"300 K": [-225, -112, -71, null], "600 K": [-346, -235, -131, null], "900 K": [-210, -286, -181, null]}, "second": {"300 K": [-233, -105, -72, null], "600 K": [-309, -232, -133, null], "900 K": [-178, -286, -183, null]}, "third": {"300 K": [-233, -103, -50, null], "600 K": [-332, -198, -90, null], "900 K": [-173, -219, -124, null]}}, "conductivity_over_relaxation_time_1e18_per_ohm_m_s": {"300 K": [0.21, 1.6, 11, null], "600 K": [0.18, 1.4, 9.9, null], "900 K": [0.64, 1.3, 9.0, null]}, "conductivity_over_relaxation_time_by_axis_1e18_per_ohm_m_s": {"best conducting": {"300 K": [0.23, 1.9, 13, null], "600 K": [0.21, 1.6, 13, null], "900 K": [0.77, 1.6, 12, null]}, "second": {"300 K": [0.23, 1.8, 12, null], "600 K": [0.21, 1.5, 12, null], "900 K": [0.74, 1.5, 11, null]}, "third": {"300 K": [0.16, 1.2, 6.0, null], "600 K": [0.14, 0.97, 5.3, null], "900 K": [0.42, 0.81, 4.4, null]}}, "undoped_seebeck_coefficient_microvolt_per_K": {"300 K": -276, "600 K": -186, "900 K": -160}, "undoped_seebeck_coefficient_with_scattering_by_density_of_states_microvolt_per_K": {"300 K": -580, "600 K": -300, "900 K": -203}, "undoped_seebeck_coefficient_by_axis_microvolt_per_K": {"best conducting": {"300 K": -56, "600 K": -81, "900 K": -181}, "second": {"300 K": -403, "600 K": -228, "900 K": -139}, "third": {"300 K": -588, "600 K": -316, "900 K": -160}}, "undoped_conductivity_over_relaxation_time_1e18_per_ohm_m_s": {"300 K": 0.00092, "600 K": 0.088, "900 K": 0.6}, "undoped_conductivity_over_relaxation_time_by_axis_1e18_per_ohm_m_s": {"best conducting": {"300 K": 0.0013, "600 K": 0.11, "900 K": 0.72}, "second": {"300 K": 0.00092, "600 K": 0.096, "900 K": 0.7}, "third": {"300 K": 0.00055, "600 K": 0.058, "900 K": 0.39}}, "undoped_carriers_of_each_sign_per_cm3": {"300 K": 3100000000000000.0, "600 K": 4.3e+17, "900 K": 4e+18}, "fermi_level_above_the_conduction_band_bottom_eV": {"300 K": [0.01, 0.11, 0.27, null], "600 K": [-0.07, 0.06, 0.24, null], "900 K": [-0.08, -0.01, 0.2, null]}, "conductivity_mass_in_electron_masses": {"300 K": [0.14, 0.17, 0.27, null], "600 K": [0.18, 0.21, 0.29, null], "900 K": [0.25, 0.26, 0.31, null]}, "seebeck_mass_in_electron_masses": {"300 K": [0.12, 0.18, 0.5, null], "600 K": [0.22, 0.28, 0.51, null], "900 K": [0.37, 0.39, 0.54, null]}, "highest_power_factor_over_relaxation_time_1e10_W_per_m_K2_s": {"300 K": 4.8, "600 K": 16, "900 K": 31}, "doping_at_that_power_factor_per_cm3": {"300 K": 1e+20, "600 K": 2e+20, "900 K": 3e+20}, "seebeck_coefficient_at_that_power_factor_microvolt_per_K": {"300 K": -68, "600 K": -96, "900 K": -116}, "with_a_coefficient_of_at_least_100_microvolt_per_K": {"highest_power_factor_over_relaxation_time_1e10_W_per_m_K2_s": {"300 K": 2.7, "600 K": 16}, "doping_at_that_power_factor_per_cm3": {"300 K": 2e+19, "600 K": 2e+20}, "seebeck_coefficient_at_that_power_factor_microvolt_per_K": {"300 K": -100, "600 K": -101}}, "gap_of_these_bands_eV": 0.35}, "ground_state": {"method": "r²SCAN", "program": "dft", "energy_above_hull_meV_per_atom": 76, "magnetic_order": "none"}, "notes_on_the_results": {"notes": ["The undoped crystal's own electrons and holes change the coefficient by 10 μV/K or more up to 10¹⁸ per cm³ at 600 K and up to 10¹⁹ at 900 K, and the second set's often at heavier doping and lower temperature too. Those values hang on the gap, and on giving electrons and holes the same relaxation time. r²SCAN usually makes a gap too narrow. HSE06 gives these bands a gap of 0.96 eV.", "The bands have a gap of 0.35 eV, against a gap of 0.39 eV without spin–orbit coupling.", "Within 0.3 eV of their bottom, the conduction bands have minima at Γ (one valley) and at the zone-boundary point k = (0.5, 0.5, −0.5) (2 valleys, 0.16 eV higher). Here k is in the reciprocal axes of the conventional cell. Valleys with a barrier of under 15 meV between them count as one. Where two bands cross, the interpolation can make the crossing look like a valley.", "The sums count the calculated bands' states within 1.2 eV of the band edges, with BoltzTraP2's limit on the Fermi function's argument (fd._FD_XMAX) set to 60. For the second set, our script finds the mean squared velocity at each energy in bins of 0.005 meV, on up to eight randomly shifted k-meshes.", "BoltzTraP2 interpolated the bands from 416 k-points that symmetry leaves distinct, and misses further points near the edges by about 1 meV. As a check, the sums were repeated with those further points in the interpolation, with other random shifts. That changes the given tables of Seebeck coefficients and conductivities by 1% or less, with a coefficient's size taken as at least 86 μV/K and at most 500.", "A null Seebeck coefficient at one doping is where the Fermi level would lie over 0.5 eV beyond the gap, which wasn't calculated.", "The highest power factor is sought among the dopings of 10¹⁷ to 10²¹ per cm³ that give the coefficient the carriers' own sign, and leave the Fermi level within 0.5 eV of the gap. At 300 and 600 K its coefficient is under 100 μV/K in size, so the carriers' own conduction of heat would leave a poor thermoelectric."]}, "run_times": {"this_property": ["r²SCAN+SOC single point with band energies, 4 runs (8 atoms, 120 k-points): from 25 s (bands at 65 k-points) to 48 s (bands at 191 k-points) on 16 vCPUs (AMD EPYC), summing to 2.4 min.", "BoltzTraP2, band interpolation and Boltzmann transport, 2 runs (8 atoms, 10 bands): 54 s (452 irreducible k-points) and 56 s (416 irreducible k-points) on 4 vCPUs (AMD EPYC).", "BoltzTraP2, band interpolation and search for valleys (8 atoms, 10 bands, 416 irreducible k-points): 29 s on 4 vCPUs (AMD EPYC).", "Together these used 48 vCPU-minutes."]}}